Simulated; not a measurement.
{"formula": "ScRu2Si", "space_group": "Fm-3m", "property": "relaxed structure and formation energy", "method": {"name": "r²SCAN", "program": "dft", "known_error": "On alloys and other crystals with few anions or none in our tests, it missed measured formation enthalpies by 0.05 eV per atom and volumes by 1.5% on average. Its competing phases and elements may have used any of our builds. Put on one zero, their energies agreed within 0.13 meV per atom in nine of ten, but about one magnetic run in fifty ended in another state."}, "notes": ["A learned potential took the relaxation's first steps, and DFT finished it. No distortion of lower symmetry was looked for, except any that an order of spins or orbitals brings, so the crystal may be unstable against one.", "The hull is built from a list of measured and predicted phases of these elements, in the same method. Most of those were relaxed by a learned potential and then loosely by DFT, which in a few left the potential's cell as it was.", "In our tests the cohesive energies of 22 transition metals missed by 0.4 eV per atom on average, and a compound carries its elements' errors in proportion.", "The states at the Fermi level are averaged over about 0.1 eV.", "The formation energy is relative to hcp Sc (ferromagnetic in r²SCAN, unlike the real metal; the moments lower that metal by about 40 meV per Sc atom), hcp Ru and diamond Si.", "Our list of phases has no other structure of this formula, so none was compared."], "structure": {"cell": {"a": 6.081}, "sites": [["Sc", "4a", 0, 0, 0], ["Ru", "8c", 0.25, 0.25, 0.25], ["Si", "4b", 0.5, 0.5, 0.5]], "relaxed_in": "r²SCAN", "before_relaxation": {"source": "a calculated one from the Alexandria database", "space_group": "Fm-3m", "cell": {"a": 6.123}, "sites": [["Sc", "4a", 0, 0, 0], ["Ru", "8c", 0.25, 0.25, 0.25], ["Si", "4b", 0.5, 0.5, 0.5]]}}, "values": {"formation_energy_eV_per_atom": -0.703, "energy_above_hull_meV_per_atom": 47, "cohesive_energy_eV_per_atom": 6.03, "band_gap_eV": 0.0, "states_at_fermi_level_per_eV_per_atom": 0.85, "unenhanced_sommerfeld_coefficient_mJ_per_K2_per_mol_of_atoms": 2.01, "density_g_per_cm3": 8.13, "volume_Å3_per_atom": 14.06, "magnetic_order": "none", "dimensions_of_bonding": 3, "is_polar": false, "nearest_neighbours_Å": {"Ru–Si": 2.63, "Sc–Ru": 2.63}, "neighbours": {"Sc": "8 Ru at 2.63 Å and 6 Si at 3.04 Å", "Ru": "4 Si at 2.63 Å, 4 Sc at 2.63 Å and 6 Ru at 3.04 Å", "Si": "8 Ru at 2.63 Å and 6 Sc at 3.04 Å"}, "lowest_mixture_of_other_formulas": [{"formula": "Sc2Ru5Si3", "space_group": "P4/mbm", "share_of_atoms": 0.625, "formation_energy_eV_per_atom": -0.788, "structure_is_by_analogy": true}, {"formula": "ScRu2", "space_group": "P6_3/mmc", "share_of_atoms": 0.188, "formation_energy_eV_per_atom": -0.404, "structure_is_from": "the Materials Project"}, {"formula": "ScRuSi", "space_group": "P-62m", "share_of_atoms": 0.188, "formation_energy_eV_per_atom": -0.969, "structure_is_from": "the Materials Project"}], "energy_above_that_mixture_meV_per_atom": 47}, "notes_on_the_results": {"notes": ["The relaxed crystal is itself among the listed phases, one built by analogy with a form of ScRu₂Sn.", "No lower state came from starting with parallel or opposed spins."]}, "run_times": {"relaxation_and_ground_state": ["The learned potential PET-MAD, first guess at the structure, which DFT may not use (4 atoms): 15 s on 4 vCPUs (Intel Xeon).", "r²SCAN single point, 15 runs: from 5 s (4 atoms, 6×6×6 k-mesh, spin-polarised) to 12 s (8 atoms, 256 k-points, spin-polarised, light settings) on 4 vCPUs (AMD EPYC), summing to 1.9 min.", "r²SCAN relaxation, 2 runs (4 atoms): 6 s (9×9×9 k-mesh, 5 steps) and 13 s (16×16×16 k-mesh, 4 steps) on 4 vCPUs (AMD EPYC).", "r²SCAN single point with band energies (4 atoms, 9×9×9 k-mesh, bands at 132 k-points): 7 s on 4 vCPUs (AMD EPYC).", "Together these used 11 vCPU-minutes."]}}